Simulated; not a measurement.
{"formula": "Ba5Sb4", "space_group": "Cmce", "property": "spin–orbit splittings at the band edges", "method": {"name": "r²SCAN with spin–orbit coupling", "program": "dft", "known_error": "In our tests on 11 semiconductors with no atom heavier than tellurium, r²SCAN's split-off energies were typically 5% under the measured ones (in Carrier and Wei, arXiv:cond-mat/0403409), while its gaps are usually too narrow, and its spin splittings have had only one test against measurement (Sakano et al., arXiv:1205.3005)."}, "notes": ["The bands, and so the gap, were made self-consistent with spin–orbit coupling, with no atom moved.", "The crystal has an inversion, which with time reversal keeps every level twofold, so no band's spins are split.", "Coordinates of k are in the reciprocal axes of the conventional cell."], "caution": "The crystal's structure or ground state is in some doubt; see the notes after the results.", "values": {"r²SCAN_gap_without_the_coupling_eV": 0.48, "r²SCAN_gap_with_the_coupling_eV": 0.45, "valence_top_at": "Γ", "conduction_bottom_at": "near k = (0, 0, 0.44)", "valence_spin_splitting_meV": 0, "valence_spin_splitting_coefficient_α_eV_Å": 0, "conduction_spin_splitting_meV": 0, "conduction_spin_splitting_coefficient_α_eV_Å": 0}, "structure": {"cell": {"a": 17.788, "b": 9.055, "c": 9.102}, "sites": [["Ba", "4a", 0, 0, 0], ["Ba", "16g", 0.1462, 0.1697, 0.3342], ["Sb", "8d", 0.1988, 0, 0], ["Sb", "8f", 0, 0.1128, 0.6127]], "relaxed_in": "r²SCAN+rVV10", "starting_structure": "a calculated one from the Materials Project"}, "ground_state": {"method": "r²SCAN+rVV10", "program": "dft", "energy_above_hull_meV_per_atom": 0, "magnetic_order": "none"}, "notes_on_the_results": {"notes": ["Without the coupling, neither edge is a threefold level that lies clear of the other bands, so no split-off energy is given.", "The remaining notes are on the crystal's structure and ground state.", "The crystal's relaxation began in space group Pnma with 36 atoms in the primitive cell, and ended within 0.03 Å of the higher symmetry of space group Cmce.", "In r²SCAN+rVV10, a gap as narrow as this crystal's is often half the real one, or less."]}, "run_times": {"this_property": ["r²SCAN single point (18 atoms, 3×3×3 k-mesh): 15 s on 4 vCPUs (AMD EPYC).", "r²SCAN single point (18 atoms, 72 k-points): 13 s on 16 vCPUs (AMD EPYC).", "r²SCAN single point with band energies, 3 runs (18 atoms, 36 k-points): from 20 s (bands at 46 k-points) to 43 s (bands at 52 k-points) on 16 vCPUs, summing to 87 s.", "r²SCAN single point with band energies (18 atoms, 36 k-points, bands at 7 k-points): 47 s on 4 vCPUs (AMD EPYC).", "r²SCAN+SOC single point with band energies (18 atoms, 3×3×3 k-mesh, with a search for the band edges over many further k-points): 37 s on 16 vCPUs (AMD EPYC).", "Together these used 41 vCPU-minutes."]}}